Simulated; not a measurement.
{"formula": "PtSi", "space_group": "Pnma", "property": "lattice thermal conductivity", "of": {"temperature_K": 300}, "method": {"name": "harmonic phonons by finite displacements in r²SCAN", "program": "Our DFT code for the forces and phonopy 4.13 for the interpolation, with our own scripts for the force constants and sums", "known_error": "In our tests of r²SCAN, 11 of 136 crystals with a measured structure had an imaginary mode, and in 7 crystals whose lowest mode was at 20i to 73i cm⁻¹, VASP's lay within 9 cm⁻¹ of it."}, "notes": ["The electrons are smeared by 0.15 eV, which weakens any anomaly that comes from the Fermi surface.", "In a metal an imaginary mode can depend on the functional: in our test on a compound without moments, one of about 70i cm⁻¹ in r²SCAN was a real 75 in PBEsol.", "The k-points can move a metal's low modes far: in our tests a denser mesh raised one by half in one metal, and made a large imaginary one real in another.", "The values leave out spin–orbit coupling."], "values": {"conductivity_W_per_m_K": null}, "structure": {"cell": {"a": 5.614, "b": 3.609, "c": 5.955}, "sites": [["Pt", "4c", 0.0065, 0.25, 0.194], ["Si", "4c", 0.3219, 0.25, 0.9176]], "relaxed_in": "r²SCAN", "starting_structure": "a measured one from the Crystallography Open Database"}, "ground_state": {"method": "r²SCAN", "program": "our DFT code", "energy_above_hull_meV_per_atom": 0, "magnetic_order": "none"}, "notes_on_the_results": {"notes": ["No conductivity was calculated, since the Boltzmann equation needs every phonon to be real.", "There are imaginary modes at 1 of the 8 wavevectors that were calculated. The lowest calculated mode is 29i cm⁻¹ at Γ. It has 96% of its kinetic energy on Pt, and moves the atoms mostly along b. Pt moves furthest. So the crystal, as calculated, would distort at 0 K, unless zero-point motion prevents it. Heat can make such a structure stable, which harmonic phonons can't show."]}, "run_times": {"this_property": ["Our DFT code, r²SCAN single point (8 atoms, 720 k-points): 10 s on 4 vCPUs (AMD EPYC).", "Our DFT code, r²SCAN single point, 32 runs: from 12 s (8 atoms, 720 k-points) to 58 s (16 atoms, 360 k-points) on 16 vCPUs (AMD EPYC), summing to 16 min.", "phonopy, phonon spectrum and thermal properties from given force constants (8 atoms): 2 s on 4 vCPUs (AMD EPYC).", "phonopy, phonon density of states from given force constants (8 atoms): 2 s on 4 vCPUs (AMD EPYC).", "Together these used 4.2 vCPU-hours."]}}